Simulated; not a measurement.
{"formula": "CaMn2O6", "space_group": "C2/m", "property": "altermagnetism and spin splitting", "method": {"name": "r²SCAN+U (U = 1.7 eV on Mn)", "program": "dft", "known_error": "Its classing of a given order agreed with a second analysis for all 137 antiferromagnets in our tests, so it is as sure as the calculated order and structure."}, "notes": ["These values belong to the calculated collinear order, which may well not be the real one, and another order would have others.", "The remaining notes are on the crystal's structure and ground state.", "In our tests on oxides, the gap in r²SCAN with a U missed measured ones by 0.5 eV on average, and was about as often too wide as too narrow.", "r²SCAN+U can choose the wrong magnetic order, or give one to a crystal that really has none."], "caution": "The crystal's structure or ground state is in some doubt; see the notes after the results.", "structure": {"cell": {"a": 4.717, "b": 8.885, "c": 5.057, "beta": 90.49}, "sites": [["Ca", "2a", 0, 0, 0], ["Mn", "4h", 0, 0.3445, 0.5], ["O", "4i", 0.387, 0, 0.7169], ["O", "8j", 0.1573, 0.1782, 0.315]], "relaxed_in": "r²SCAN+U (U = 1.7 eV on Mn)", "starting_structure": "a calculated one from the Open Quantum Materials Database"}, "values": {"is_altermagnet": false, "largest_spin_moment_within_a_sphere_μB": 2.42}, "ground_state": {"method": "r²SCAN+U", "program": "dft", "energy_above_hull_meV_per_atom": 176, "magnetic_order": "antiferromagnetic", "kind_of_order_is_decided_in_this_method": false}, "notes_on_the_results": {"notes": ["In the calculated order, spins are parallel out to 2.76 Å, and opposed in all of the Mn–Mn pairs at 2.90 Å. The real crystal's pattern can be another.", "It isn't an altermagnet, since a translation takes one spin's atoms to the other's, which makes the two spins' bands the same at every k-point. None of the orders that were searched is one.", "The remaining notes are on the crystal's structure and ground state.", "The crystal's relaxation began in space group P-31m with 9 atoms in the primitive cell, and didn't keep that symmetry.", "The magnetic order is undecided, since the states that were compared may fill their orbitals differently.", "Against the structure on which the magnetic orders were first compared, the lowest one's relaxation strains the crystal by up to 4.7% and shifts atoms by up to 0.19 Å."]}}